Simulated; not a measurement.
{"formula": "Cu2Ag2Zn3", "space_group": "C2/m", "property": "optical response and colour of a metal", "method": {"name": "r²SCAN", "program": "dft", "known_error": "In our tests on 21 metals, its reflectance near 633 nm missed the measured one by 4 percentage points in the median, but by 19 to 28 in copper, TiN and AuAl₂, and in an earlier test by 38 in VN."}, "notes": ["The spectrum is that of independent particles, without local fields or spin–orbit coupling. The free electrons' damping isn't calculated, but taken as 0.1 eV. The transitions between bands are smeared by 0.1 eV, and their lifetimes, which would smooth peaks and dips, are left out.", "A reflectance is a flat surface's at normal incidence, and the colour is that of its mirror reflection in daylight. They and ε are means over polarisations. The film is free-standing and has that mean ε, and the sunlight is AM1.5G. The sphere is far smaller than the wavelength, and a value for a range is a mean over photon energy. The dip is the lowest clear local minimum from 390 to 750 nm, and its place is only rough.", "r²SCAN puts the filled d bands of Cu and Ag too high, so any transitions from them begin too low, in a true metal by some tenths of an eV.", "The lowest plasmon is taken as the first energy at which ε₁ rises through zero with an ε₂ under 2, or under 5 if that zero is sharp. The strongest peak of energy loss can lie far higher. Over 8 eV ε₁ often grazes zero, so the plasmon can be many eV wide, and another zero could have counted. Its energy hasn't been tested against measurement."], "structure": {"cell": {"a": 8.461, "b": 3.907, "c": 6.03, "beta": 97.91}, "sites": [["Cu", "4i", 0.1322, 0, 0.4241], ["Ag", "4i", 0.2923, 0, 0.8469], ["Zn", "2a", 0, 0, 0], ["Zn", "4i", 0.4184, 0, 0.3077]], "relaxed_in": "r²SCAN", "starting_structure": "a calculated one from the Alexandria database"}, "values": {"unscreened_plasma_energy_of_free_electrons_eV": 8.69, "least_unscreened_plasma_energy_over_polarisations_eV": 8.01, "polarisation_of_plasmon_and_onset": "in the direction in which the crystal conducts best", "lowest_plasmon_eV": 10.05, "interband_onset_eV": null, "reflectance_percent": {"450 nm": 55, "550 nm": 68, "633 nm": 84, "650 nm": 86}, "permittivity_at_633_nm": {"ε1": -15, "ε2": 5.7}, "dip_in_reflectance": {"wavelength_nm": 440, "reflectance_percent": 55}, "interband_ε2": {"0.5 eV": 47, "0.75 eV": 31, "1 eV": 16, "1.25 eV": 8.6, "1.5 eV": 5.5, "2 eV": 4.9, "3 eV": 9.9, "5 eV": 3.7}, "plasmonic_quality_−ε1/ε2_at_633_nm": 2.6, "colour_CIELAB": {"L*": 87, "a*": 6, "b*": 12, "C*": 14}, "sunlight_absorbed_by_an_opaque_piece_percent": 18, "daylight_through_a_10_nm_film_percent": 41, "width_of_hyperbolic_range_eV": 0.0, "absorption_of_a_small_sphere_in_water_um2_per_um3": {"400 to 700 nm": 22, "700 to 1350 nm": 1.1}, "mean_interband_ε2_from_800_to_2500_nm": 20}, "ground_state": {"method": "r²SCAN", "program": "dft", "energy_above_hull_meV_per_atom": 66, "magnetic_order": "none"}, "notes_on_the_results": {"notes": ["The free electrons' plasma energy is 8.69 eV (9.2 perpendicular to the bc plane, 8.8 along b and 8.0 along c). The plasmon is given for light polarised in the direction in which the crystal conducts best. With the transitions between bands, the lowest plasmon lies at 10.05 eV, where that polarisation's ε₁ rises through zero and ε₂, with the free electrons' part, is 1.7.", "Up to 8 eV, the mean ε₂ of the transitions between bands has a local peak of 9.9 at 3.0 eV. For light polarised in the direction in which the crystal conducts best, the ε₂ of the transitions between bands is already over 1 at 0.3 eV, the lowest energy that is looked at, so no onset is given. A clear window, in which it stays under 1 just above the plasmon, is looked for only where the plasmon lies under 5 eV.", "At 633 nm, depending on the polarisation, the reflectance runs from 82 to 86%, a contrast of 5 points by the unrounded values.", "The absorption of a small sphere of it in water has no strong, clear peak between 0.5 and 5 eV, but rises to 133 μm² per μm³ by 5 eV. The sphere's plasmon needs ε₁ near −3.5 and a small ε₂."]}, "run_times": {"this_property": ["r²SCAN single point with independent-particle optics (7 atoms, 588 k-points, 90 bands, k·p interpolation between the k-points): 1.9 min on 4 vCPUs (Intel Xeon)."]}}